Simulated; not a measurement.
{"formula": "Sc2MnAl3", "space_group": "P6_3/mmc", "property": "optical response and colour of a metal", "method": {"name": "r²SCAN", "program": "dft", "known_error": "In our tests on 21 metals, its reflectance near 633 nm missed the measured one by 4 percentage points in the median, but by 19 to 28 in copper, TiN and AuAl₂, and in an earlier test by 38 in VN."}, "notes": ["The spectrum is that of independent particles, without local fields or spin–orbit coupling. The free electrons' damping isn't calculated, but taken as 0.1 eV. The transitions between bands are smeared by 0.1 eV, and their lifetimes, which would smooth peaks and dips, are left out.", "A reflectance is a flat surface's at normal incidence, and the colour is that of its mirror reflection in daylight. They and ε are means over polarisations. The film is free-standing and has that mean ε, and the sunlight is AM1.5G. The sphere is far smaller than the wavelength, and a value for a range is a mean over photon energy.", "These are the figures of the magnetic order that is given, and can change much with that order. The plasma energy and colour can be far off if the moments are false.", "The lowest plasmon is taken as the first energy at which ε₁ rises through zero with an ε₂ under 2, or under 5 if that zero is sharp. The strongest peak of energy loss can lie far higher. Over 8 eV ε₁ often grazes zero, so the plasmon can be many eV wide, and another zero could have counted. Its energy hasn't been tested against measurement.", "The remaining notes are on the crystal's structure and ground state.", "r²SCAN can give a metal moments that are too large, or that the real one lacks, and can choose the wrong order."], "structure": {"cell": {"a": 5.385, "c": 8.474}, "sites": [["Sc", "4f", "1/3", "2/3", 0.0581], ["Mn", "2a", 0, 0, 0], ["Al", "6h", 0.8311, 0.6622, 0.25]], "relaxed_in": "r²SCAN", "starting_structure": "a calculated one from the Alexandria database"}, "values": {"unscreened_plasma_energy_of_free_electrons_eV": 2.81, "least_unscreened_plasma_energy_over_polarisations_eV": 2.5, "polarisation_of_plasmon_and_onset": "along c", "lowest_plasmon_eV": 15.39, "interband_onset_eV": null, "reflectance_percent": {"450 nm": 50, "550 nm": 54, "633 nm": 57, "650 nm": 57}, "permittivity_at_633_nm": {"ε1": -2.4, "ε2": 21}, "interband_ε2": {"0.5 eV": 53, "0.75 eV": 47, "1 eV": 34, "1.25 eV": 28, "1.5 eV": 26, "2 eV": 20, "3 eV": 12, "5 eV": 11}, "plasmonic_quality_−ε1/ε2_at_633_nm": 0.12, "colour_CIELAB": {"L*": 79, "a*": 0, "b*": 4, "C*": 4}, "sunlight_absorbed_by_an_opaque_piece_percent": 43, "daylight_through_a_10_nm_film_percent": 25, "width_of_hyperbolic_range_eV": 0.0, "absorption_of_a_small_sphere_in_water_um2_per_um3": {"400 to 700 nm": 17, "700 to 1350 nm": 5.1}, "mean_interband_ε2_from_800_to_2500_nm": 36}, "ground_state": {"method": "r²SCAN", "program": "dft", "energy_above_hull_meV_per_atom": 0, "magnetic_order": "ferromagnetic"}, "notes_on_the_results": {"notes": ["The free electrons' plasma energy is 2.81 eV (2.5 across c and 3.4 along c). The plasmon is given for light polarised along c, where the crystal conducts best. That polarisation's ε₁ first rises through zero at 1.12 eV, but with an ε₂ of 25 that is too damped to count as a plasmon. The lowest zero that is sharp, or has little loss, is the plasmon at 15.39 eV.", "Up to 8 eV, the mean ε₂ of the transitions between bands has a local peak of 11 at 5.0 eV. For light polarised along c, the ε₂ of the transitions between bands is already over 1 at 0.3 eV, the lowest energy that is looked at, so no onset is given. A clear window, in which it stays under 1 just above the plasmon, is looked for only where the plasmon lies under 5 eV.", "At 633 nm, depending on the polarisation, it reflects 56% across c and 59% along c, a contrast of 3 points.", "The absorption of a small sphere of it in water has no strong, clear peak between 0.5 and 5 eV, but rises to 44 μm² per μm³ by 5 eV. The sphere's plasmon needs ε₁ near −3.5 and a small ε₂.", "From 1.41 eV to 1.92 eV, ε₁ is negative for one polarisation and positive for another, and that is the widest of several such stretches. But to count as hyperbolic it has to be larger in size than ε₂ in both, and no such range is 0.05 eV wide. Within that stretch it comes nearest at 1.74 eV, where ε is −4.6 + 23i across c and 5.0 + 25i along c."]}, "run_times": {"this_property": ["r²SCAN single point with independent-particle optics (12 atoms, 864 k-points, 145 bands, k·p interpolation between the k-points, spin-polarised): 2.4 min on 16 vCPUs (Intel Xeon)."]}}